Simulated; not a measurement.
{"formula": "SrCd2P2", "space_group": "P-3m1", "property": "large polarons", "method": {"name": "r²SCAN, by Fröhlich's model and Feynman's solution of it, from the band masses, the Born charges and the vibrations at Γ", "program": "dft", "known_error": "In our tests on six simple semiconductors and halides, the electrons' coupling lay within 20% of the value that follows from measurements in five (listed by Devreese, arXiv:cond-mat/0004497) and was half of it in CuCl (whose measured phonon we took from memory), and holes, edges of d or f bands and compounds of Pb, Bi or Po weren't tested."}, "notes": ["Masses are in electron masses, at the polar phonons' energy from each band edge, and α is the Fröhlich coupling. The model leaves out short-range forces, which can trap a carrier whatever its α.", "The remaining notes are on the crystal's structure and ground state.", "The gap in r²SCAN is typically 20 to 30% too narrow, by our tests."], "caution": "Some of these results are doubtful; see the notes after them.", "structure": {"cell": {"a": 4.355, "c": 7.301}, "sites": [["Sr", "1a", 0, 0, 0], ["Cd", "2d", "1/3", "2/3", 0.3652], ["P", "2d", "1/3", "2/3", 0.7457]], "relaxed_in": "r²SCAN", "starting_structure": "a calculated one from the Materials Project"}, "values": {"electron_frohlich_coupling": 0.368, "electron_polaron_binding_meV": 12, "electron_polaron_mass_m_e": 0.14, "hole_frohlich_coupling": 0.605, "hole_polaron_binding_meV": 20, "hole_polaron_mass_m_e": 0.42, "mean_longitudinal_polar_phonon_meV": 34}, "ground_state": {"method": "r²SCAN", "program": "dft", "energy_above_hull_meV_per_atom": 0, "magnetic_order": "none"}, "notes_on_the_results": {"notes": ["ε∞ is 9.64 and ε₀ is 18.4, and 1/ε∞ − 1/ε₀, as a mean over directions, is 0.0492. The longitudinal polar modes that screen most lie at about 35 meV.", "Electrons, at Γ: the conductivity mass is 0.13, and α uses ⟨√m⟩² = 0.13. Summed over the polar modes, α is 0.37, and with a mean phonon of 34 meV the length √(ħ/2mω) is 29.0 Å. The polaron is bound by 12.4 meV, and its mass is 0.14.", "Holes, at Γ: the conductivity mass is 0.37, and α uses ⟨√m⟩² = 0.36, over 2 bands. Summed over the polar modes, α is 0.60, and with a mean phonon of 34 meV the length √(ħ/2mω) is 17.8 Å. The polaron is bound by 20.5 meV, and its mass is 0.42. With the band's anisotropy, the coupling is taken to add to the polaron's mass as α = 0.67 would in a round band. By direction and band, the masses run from about 0.084 to 1.2 or more, so one mass stands for them only roughly.", "With so narrow a calculated gap, ε∞ and a light band's mass can be far off, and the polarons' values with them."]}, "run_times": {"this_property": ["r²SCAN DFPT Γ-point phonons, permittivity and Born charges with their ground state (5 atoms, 240 k-points, 1,536-point k-mesh for the density and further k-points of its own for the field's response): 28 s on 16 vCPUs (AMD EPYC).", "r²SCAN single point with band energies, 3 runs (5 atoms, 108 k-points): from 3 s (bands at 5 k-points) to 5 s (bands at 56 k-points) on 4 vCPUs (AMD EPYC), summing to 11 s.", "Together these used 8.2 vCPU-minutes."]}}